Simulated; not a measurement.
{"material": "LaGe on CdTe(110)", "family": "metallic compounds on III–V and II–VI semiconductors", "design": {"semiconductor": "CdTe", "face": "(110)", "contact": "LaGe"}, "name": "LaGe on CdTe(110)", "semiconductor": "CdTe", "semiconductor_face": "(110)", "contact": "LaGe", "contact_structure": "relaxed from COD 7222537", "contact_space_group": "Cmcm", "spin": "none, so any magnetic order is left out", "terminating_element": null, "segregated_element": null, "method": "Periodic cells of alternating semiconductor and contact, each with two interfaces and its own orientation of the contact, which takes the strain. The learned potential PET-MAD chose each cell's endings and arrangement. Our DFT code then relaxed all but the semiconductor's middle in r²SCAN (PAW, 480 eV). A barrier joins r²SCAN's Fermi level to the bulk's HSE06 band edges through the electrostatic potential in that middle, with spin–orbit coupling in the valence edge. It and the interface energy are means of the cell's two interfaces. The interface energy is against the bulk semiconductor and the strained contact, whose strain energy is the learned potential's, at the chemical potentials given, which are in the middle of any range that is left free, and against the pure element for any added atoms. That with no reservoir has each cell at the potentials that favour it least, of those that the two crystals allow. A relaxation has settled once its forces are under 0.12 eV/Å and the next step promises under 0.03 eV, or once they are under 0.35 eV/Å and two steps have gained under 0.03 eV.", "check_against_measurements": {"summary": "This method failed its comparison with measurements on such contacts. Against 47 published barriers of cleanly laid contacts on III–V crystals, nearly all pure metals and two on an antimony-covered face, it was 0.30 eV off (root mean square), and 0.19 eV too low on average. The difference between two contacts on one crystal was 0.22 eV off, which is worse than the 0.17 eV of predicting none, though the difference between two semiconductors under one metal did beat that. These compounds, the ordered alloys and interface energies are unchecked. So these values are this method's, and aren't known to be a real contact's.", "properties": {}}, "notes": ["every interface is clean and at 0 K; the search lets the outer 3 to 4 Å of each crystal mix, which for a reactive metal can take up most or all of the contact, as that may be only 11 Å thick", "the search is short and can miss the lowest arrangement, and the barriers have no image lowering or band bending", "the k-mesh is shifted to leave out the zone's centre, so states at a band's very edge aren't sampled; a negative barrier means that the Fermi level lies in the band, and its size is rough", "VASP supplied the band edges' small steps from the k-mesh to the true extrema, and the spin–orbit shift", "the comparison with measurements above has no II–VI crystal; in a separate one, electron barriers on ZnS, ZnTe and CdTe were nearly 0.4 eV too low"], "caution": "Some of these results are doubtful; see the notes after them.", "electron_barrier_eV": -0.19, "hole_barrier_eV": 1.43, "hse06_band_gap_eV": 1.24, "interface_energy_J_per_m2": -0.85, "interface_energy_with_no_reservoir_J_per_m2": -0.01, "values_are": "means over the cells", "cells_without_a_result": 0, "barrier_standard_error_eV": 0.11, "barrier_standard_error_is": "from these cells' scatter", "chemical_potentials_against_the_elements_eV": {"Cd": -0.57, "Te": -0.57, "La": -0.95, "Ge": -0.95}, "cells": [{"contact_face": "(010)", "contact_strains_percent": [1.2, -3.1], "area_angstrom2": 91.3, "formula": "Cd28Ge24La29Te36", "electron_barrier_eV": -0.08, "hole_barrier_eV": 1.32, "interface_energy_J_per_m2": -0.95, "rough_electron_barriers_at_the_semiconductors_upper_and_lower_faces_from_the_field_in_its_middle_eV": [0.07, -0.22], "k_mesh": [4, 2, 1], "largest_force_eV_per_angstrom": 0.059, "relaxation_settled": true, "thickest_mixed_layer_angstrom": 3.3, "contact_atoms": 53, "contact_atoms_over_3.6_angstrom_from_the_semiconductors": 35, "structure_from_the_learned_potential": {"lattice_angstrom": [[4.639, 6.561, 0.0], [-9.278, 6.561, 0.0], [6.754, -0.147, 41.149]], "species": ["La", "La", "La", "Ge", "Ge", "Ge", "Ge", "Ge", "Ge", "La", "La", "La", "Cd", "Te", "Te", "La", "Te", "Te", "Te", "La", "La", "Te", "Cd", "Te", "Cd", "Te", "Cd", "Te", "Te", "Te", "Cd", "Cd", "Cd", "Te", "Te", "Te", "Cd", "Cd", "Cd", "Te", "Te", "Te", "Cd", "Cd", "Cd", "Te", "Te", "Te", "Cd", "Cd", "Cd", "Te", "Te", "Te", "Cd", "Cd", "Cd", "Te", "Te", "Te", "Cd", "Cd", "Cd", "Te", "Te", "Te", "Cd", "Cd", "Cd", "Cd", "Cd", "Cd", "Te", "Te", "Te", "Te", "Te", "La", "La", "Te", "Te", "La", "La", "La", "Ge", "Ge", "Ge", "Ge", "Ge", "Ge", "La", "La", "La", "La", "La", "La", "Ge", "Ge", "Ge", "Ge", "Ge", "Ge", "La", "La", "La", "La", "La", "La", "Ge", "Ge", "Ge", "Ge", "Ge", "Ge", "La", "La", "La"], "cartesian_positions_angstrom": [[-2.447, 2.185, -16.856], [-4.014, 6.641, -16.693], [-5.578, 11.018, -16.695], [-2.833, 9.497, -16.297], [-6.729, 8.128, -16.265], [-5.098, 3.746, -16.267], [-1.318, 5.103, -16.191], [0.177, 0.747, -16.183], [1.026, 6.036, -15.911], [-1.087, 7.772, -14.243], [0.667, 3.408, -14.252], [-7.094, 5.445, -14.234], [-2.957, 3.69, -14.06], [-5.519, 10.777, -13.459], [-4.01, 6.526, -13.405], [2.602, 7.038, -12.972], [-8.252, 7.556, -12.158], [-1.544, 10.002, -11.886], [-0.133, 5.553, -11.89], [-4.582, 8.743, -11.261], [-3.292, 4.756, -10.83], [-2.399, 1.854, -9.585], [-5.506, 6.334, -9.266], [-6.814, 8.866, -8.989], [0.055, 6.614, -9.212], [-2.603, 7.598, -9.023], [0.19, 0.675, -9.283], [-4.736, 4.735, -6.995], [-4.46, 11.768, -7.183], [0.019, 4.942, -6.946], [-2.431, 9.694, -7.009], [-6.766, 10.213, -6.559], [-2.287, 3.264, -6.937], [-2.32, 8.201, -4.639], [-6.959, 8.201, -4.639], [-2.32, 1.64, -4.639], [-4.639, 6.561, -4.639], [-9.278, 6.561, -4.639], [0.0, 6.561, -4.639], [-4.639, 4.92, -2.32], [-4.639, 11.481, -2.32], [0.0, 4.92, -2.32], [-2.32, 9.841, -2.32], [-6.959, 9.841, -2.32], [-2.32, 3.28, -2.32], [-2.32, 8.201, 0.0], [-6.959, 8.201, 0.0], [-2.32, 1.64, 0.0], [-4.639, 6.561, 0.0], [-9.278, 6.561, 0.0], [0.0, 6.561, 0.0], [-4.639, 4.92, 2.32], [-4.639, 11.481, 2.32], [0.0, 4.92, 2.32], [-2.32, 9.841, 2.32], [-6.959, 9.841, 2.32], [-2.32, 3.28, 2.32], [-2.32, 8.201, 4.639], [-6.959, 8.201, 4.639], [-2.32, 1.64, 4.639], [-4.639, 6.561, 4.639], [-9.278, 6.561, 4.639], [0.0, 6.561, 4.639], [-4.615, 4.838, 6.869], [-4.675, 11.385, 6.818], [-0.019, 4.885, 7.003], [-2.326, 9.821, 6.957], [-7.0, 9.776, 7.02], [-2.317, 3.174, 7.085], [0.028, 6.938, 8.917], [0.025, 0.162, 8.825], [-4.536, 6.577, 9.044], [-2.348, 8.333, 9.35], [-6.87, 8.161, 9.409], [-2.235, 1.671, 9.553], [-4.482, 11.318, 10.934], [-4.266, 4.588, 11.14], [-2.116, 9.832, 12.368], [-7.947, 7.326, 12.404], [0.153, 3.555, 12.533], [-0.758, 7.122, 12.68], [-2.709, 2.278, 13.194], [-6.142, 10.861, 13.463], [-3.882, 6.436, 13.572], [-6.155, 8.133, 14.925], [3.891, 6.903, 14.961], [-3.841, 9.189, 15.031], [-4.698, 3.905, 15.323], [-2.29, 4.664, 15.479], [1.561, 6.06, 15.485], [0.413, 3.119, 15.87], [-1.1, 7.583, 15.891], [-7.369, 5.434, 15.985], [-5.695, 10.817, 17.242], [-2.603, 2.057, 17.239], [-4.254, 6.592, 17.265], [-6.88, 8.025, 18.144], [0.929, 5.794, 18.056], [-5.272, 3.652, 17.976], [0.02, 0.577, 18.181], [-1.579, 4.965, 18.034], [-3.044, 9.352, 18.119], [0.43, 3.211, 19.771], [-1.076, 7.585, 19.742], [-7.263, 5.386, 19.777], [-4.938, 8.685, 20.543], [2.755, 6.47, 20.576], [-3.397, 4.286, 20.544], [-4.531, 11.292, 22.285], [-1.414, 2.52, 22.292], [-2.949, 6.92, 22.282], [2.316, 3.856, 22.282], [0.758, 8.246, 22.288], [-5.345, 6.056, 22.156], [-8.01, 7.524, 23.006], [-0.332, 5.389, 23.007], [-1.872, 9.824, 23.024]]}, "structure_relaxed_in_r2scan": {"lattice_angstrom": [[4.639, 6.561, 0.0], [-9.278, 6.561, 0.0], [6.802, -0.112, 41.115]], "species": ["La", "La", "La", "Ge", "Ge", "Ge", "Ge", "Ge", "Ge", "La", "La", "La", "Cd", "Te", "Te", "La", "Te", "Te", "Te", "La", "La", "Te", "Cd", "Te", "Cd", "Te", "Cd", "Te", "Te", "Te", "Cd", "Cd", "Cd", "Te", "Te", "Te", "Cd", "Cd", "Cd", "Te", "Te", "Te", "Cd", "Cd", "Cd", "Te", "Te", "Te", "Cd", "Cd", "Cd", "Te", "Te", "Te", "Cd", "Cd", "Cd", "Te", "Te", "Te", "Cd", "Cd", "Cd", "Te", "Te", "Te", "Cd", "Cd", "Cd", "Cd", "Cd", "Cd", "Te", "Te", "Te", "Te", "Te", "La", "La", "Te", "Te", "La", "La", "La", "Ge", "Ge", "Ge", "Ge", "Ge", "Ge", "La", "La", "La", "La", "La", "La", "Ge", "Ge", "Ge", "Ge", "Ge", "Ge", "La", "La", "La", "La", "La", "La", "Ge", "Ge", "Ge", "Ge", "Ge", "Ge", "La", "La", "La"], "cartesian_positions_angstrom": [[-2.497, 2.188, -16.856], [-4.063, 6.598, -16.7], [-5.609, 10.953, -16.728], [-2.888, 9.466, -16.244], [-6.79, 8.074, -16.195], [-5.172, 3.701, -16.258], [-1.341, 5.094, -16.187], [0.126, 0.711, -16.13], [0.995, 5.986, -15.919], [-1.103, 7.746, -14.305], [0.623, 3.315, -14.301], [-7.142, 5.418, -14.306], [-3.087, 3.724, -14.085], [-5.53, 10.578, -13.498], [-4.03, 6.539, -13.376], [2.586, 6.847, -13.183], [-8.421, 7.419, -12.152], [-1.439, 10.001, -11.902], [-0.143, 5.527, -11.884], [-4.376, 8.811, -11.159], [-3.246, 4.766, -10.756], [-2.366, 1.874, -9.461], [-5.611, 6.353, -9.447], [-6.855, 8.981, -9.112], [0.104, 6.639, -9.226], [-2.536, 7.57, -8.893], [0.221, 0.668, -9.306], [-4.71, 4.829, -7.013], [-4.432, 11.768, -7.167], [0.047, 4.944, -6.927], [-2.348, 9.736, -7.003], [-6.741, 10.17, -6.626], [-2.312, 3.313, -6.919], [-2.32, 8.201, -4.639], [-6.959, 8.201, -4.639], [-2.32, 1.64, -4.639], [-4.639, 6.561, -4.639], [-9.278, 6.561, -4.639], [0.0, 6.561, -4.639], [-4.639, 4.92, -2.32], [-4.639, 11.481, -2.32], [0.0, 4.92, -2.32], [-2.32, 9.841, -2.32], [-6.959, 9.841, -2.32], [-2.32, 3.28, -2.32], [-2.32, 8.201, 0.0], [-6.959, 8.201, 0.0], [-2.32, 1.64, 0.0], [-4.639, 6.561, 0.0], [-9.278, 6.561, 0.0], [0.0, 6.561, 0.0], [-4.639, 4.92, 2.32], [-4.639, 11.481, 2.32], [0.0, 4.92, 2.32], [-2.32, 9.841, 2.32], [-6.959, 9.841, 2.32], [-2.32, 3.28, 2.32], [-2.32, 8.201, 4.639], [-6.959, 8.201, 4.639], [-2.32, 1.64, 4.639], [-4.639, 6.561, 4.639], [-9.278, 6.561, 4.639], [0.0, 6.561, 4.639], [-4.616, 4.847, 6.865], [-4.661, 11.394, 6.814], [-0.022, 4.876, 6.986], [-2.321, 9.812, 6.992], [-6.987, 9.78, 7.038], [-2.326, 3.169, 7.102], [0.004, 6.913, 8.93], [0.038, 0.153, 8.862], [-4.583, 6.575, 9.08], [-2.357, 8.321, 9.364], [-6.885, 8.194, 9.426], [-2.245, 1.642, 9.519], [-4.456, 11.31, 10.963], [-4.214, 4.576, 11.136], [-2.068, 9.894, 12.466], [-7.935, 7.288, 12.517], [0.15, 3.518, 12.552], [-0.796, 7.13, 12.689], [-2.715, 2.253, 13.345], [-6.143, 10.849, 13.502], [-3.891, 6.426, 13.607], [-6.119, 8.164, 15.055], [3.912, 6.884, 15.034], [-3.832, 9.181, 15.149], [-4.674, 3.918, 15.329], [-2.283, 4.662, 15.459], [1.562, 6.111, 15.422], [0.406, 3.167, 15.881], [-1.097, 7.573, 15.914], [-7.328, 5.435, 16.003], [-5.726, 10.856, 17.267], [-2.626, 2.078, 17.299], [-4.224, 6.547, 17.313], [-6.884, 8.021, 18.082], [0.905, 5.801, 18.008], [-5.289, 3.635, 18.004], [0.016, 0.605, 18.128], [-1.562, 4.968, 18.015], [-3.054, 9.364, 18.047], [0.439, 3.224, 19.798], [-1.088, 7.588, 19.78], [-7.268, 5.399, 19.789], [-4.939, 8.694, 20.477], [2.744, 6.479, 20.508], [-3.401, 4.286, 20.496], [-4.527, 11.285, 22.278], [-1.422, 2.514, 22.284], [-2.975, 6.911, 22.257], [2.314, 3.873, 22.235], [0.751, 8.245, 22.281], [-5.374, 6.07, 22.15], [-8.039, 7.549, 22.957], [-0.349, 5.389, 22.957], [-1.868, 9.8, 22.99]]}}, {"contact_face": "(010)", "contact_strains_percent": [1.2, -3.1], "area_angstrom2": 60.9, "formula": "Cd18Ge16La20Te23", "electron_barrier_eV": -0.3, "hole_barrier_eV": 1.55, "interface_energy_J_per_m2": -0.76, "rough_electron_barriers_at_the_semiconductors_upper_and_lower_faces_from_the_field_in_its_middle_eV": [-0.39, -0.22], "k_mesh": [4, 4, 1], "largest_force_eV_per_angstrom": 0.099, "relaxation_settled": true, "thickest_mixed_layer_angstrom": 1.9, "contact_atoms": 36, "contact_atoms_over_3.6_angstrom_from_the_semiconductors": 25, "structure_from_the_learned_potential": {"lattice_angstrom": [[4.639, 6.561, 0.0], [-4.639, 6.561, 0.0], [-0.462, 3.569, 41.283]], "species": ["Ge", "Ge", "Ge", "Ge", "La", "La", "La", "La", "Te", "Te", "Te", "Te", "Cd", "Cd", "Te", "Te", "Cd", "Cd", "Te", "Te", "Cd", "Cd", "Te", "Te", "Cd", "Cd", "Te", "Te", "Cd", "Cd", "Te", "Te", "Cd", "Cd", "Te", "Te", "Cd", "Cd", "Te", "Te", "Cd", "Cd", "Cd", "Cd", "Te", "Te", "Te", "Te", "La", "La", "Te", "Ge", "La", "La", "Ge", "Ge", "Ge", "La", "La", "La", "La", "Ge", "Ge", "Ge", "Ge", "La", "La", "La", "La", "Ge", "Ge", "Ge", "Ge", "La", "La", "La", "La"], "cartesian_positions_angstrom": [[-0.004, 7.122, -14.804], [-0.004, 0.562, -14.803], [-0.01, 3.175, -14.791], [-0.004, 9.736, -14.791], [2.31, 5.137, -13.744], [-2.329, 5.138, -13.738], [-0.006, 8.388, -12.027], [-0.007, 1.828, -12.026], [-0.01, 11.62, -11.444], [-0.006, 5.059, -11.444], [2.315, 8.283, -9.508], [-2.324, 8.281, -9.51], [0.002, 6.522, -9.038], [-0.0, -0.038, -9.038], [-0.003, 11.392, -6.884], [-0.002, 4.831, -6.884], [-2.321, 9.746, -7.014], [-2.321, 3.187, -7.012], [-2.32, 8.201, -4.639], [2.32, 8.201, -4.639], [-4.639, 6.561, -4.639], [0.0, 6.561, -4.639], [0.0, 11.481, -2.32], [0.0, 4.92, -2.32], [-2.32, 9.841, -2.32], [-2.32, 3.28, -2.32], [-2.32, 8.201, 0.0], [2.32, 8.201, 0.0], [-4.639, 6.561, 0.0], [0.0, 6.561, 0.0], [0.0, 11.481, 2.32], [0.0, 4.92, 2.32], [-2.32, 9.841, 2.32], [-2.32, 3.28, 2.32], [-2.32, 8.201, 4.639], [2.32, 8.201, 4.639], [-4.639, 6.561, 4.639], [0.0, 6.561, 4.639], [0.014, 11.416, 6.917], [-0.008, 4.867, 6.925], [-2.318, 9.804, 6.95], [-2.31, 3.191, 6.991], [0.044, 6.539, 9.108], [4.596, 6.462, 9.136], [-2.302, 8.277, 9.39], [2.302, 8.317, 9.455], [-0.245, 5.335, 11.679], [-0.17, 11.875, 11.76], [0.116, 2.132, 11.748], [-0.238, 8.643, 12.234], [2.489, 8.478, 13.763], [-2.652, 8.628, 14.142], [-2.493, 5.262, 14.067], [1.943, 5.358, 14.046], [-0.594, 10.02, 15.329], [-0.616, 7.372, 15.336], [-0.062, 3.567, 15.449], [-2.754, 8.685, 17.223], [1.829, 8.726, 16.888], [-0.489, 11.925, 17.797], [-0.47, 5.414, 17.746], [1.857, 4.138, 19.596], [-2.804, 4.108, 19.46], [1.852, 6.714, 19.418], [-2.803, 6.673, 19.58], [-0.444, 8.681, 20.338], [-0.502, 2.129, 20.317], [-0.468, 5.431, 21.541], [-0.478, 11.994, 21.56], [-2.793, 7.413, 22.344], [1.85, 7.431, 22.396], [1.848, 3.439, 22.336], [1.848, 9.996, 22.37], [-0.467, 2.156, 24.076], [-0.473, 8.714, 24.078], [1.852, 5.445, 24.956], [-2.786, 5.441, 24.951]]}, "structure_relaxed_in_r2scan": {"lattice_angstrom": [[4.639, 6.561, 0.0], [-4.639, 6.561, 0.0], [-0.458, 3.569, 41.308]], "species": ["Ge", "Ge", "Ge", "Ge", "La", "La", "La", "La", "Te", "Te", "Te", "Te", "Cd", "Cd", "Te", "Te", "Cd", "Cd", "Te", "Te", "Cd", "Cd", "Te", "Te", "Cd", "Cd", "Te", "Te", "Cd", "Cd", "Te", "Te", "Cd", "Cd", "Te", "Te", "Cd", "Cd", "Te", "Te", "Cd", "Cd", "Cd", "Cd", "Te", "Te", "Te", "Te", "La", "La", "Te", "Ge", "La", "La", "Ge", "Ge", "Ge", "La", "La", "La", "La", "Ge", "Ge", "Ge", "Ge", "La", "La", "La", "La", "Ge", "Ge", "Ge", "Ge", "La", "La", "La", "La"], "cartesian_positions_angstrom": [[-0.003, 7.106, -14.855], [-0.011, 0.547, -14.86], [-0.004, 3.197, -14.815], [-0.006, 9.759, -14.815], [2.311, 5.15, -13.773], [-2.326, 5.151, -13.778], [-0.007, 8.372, -12.122], [-0.008, 1.813, -12.127], [-0.006, 11.615, -11.45], [-0.008, 5.054, -11.447], [2.315, 8.26, -9.459], [-2.324, 8.262, -9.458], [-0.004, 6.532, -9.055], [-0.002, -0.028, -9.056], [-0.003, 11.4, -6.861], [-0.003, 4.839, -6.86], [-2.323, 9.754, -7.052], [-2.323, 3.193, -7.052], [-2.32, 8.201, -4.639], [2.32, 8.201, -4.639], [-4.639, 6.561, -4.639], [0.0, 6.561, -4.639], [0.0, 11.481, -2.32], [0.0, 4.92, -2.32], [-2.32, 9.841, -2.32], [-2.32, 3.28, -2.32], [-2.32, 8.201, 0.0], [2.32, 8.201, 0.0], [-4.639, 6.561, 0.0], [0.0, 6.561, 0.0], [0.0, 11.481, 2.32], [0.0, 4.92, 2.32], [-2.32, 9.841, 2.32], [-2.32, 3.28, 2.32], [-2.32, 8.201, 4.639], [2.32, 8.201, 4.639], [-4.639, 6.561, 4.639], [0.0, 6.561, 4.639], [0.003, 11.416, 6.886], [-0.01, 4.881, 6.902], [-2.334, 9.807, 6.995], [-2.312, 3.201, 7.032], [0.05, 6.573, 9.124], [4.571, 6.462, 9.144], [-2.324, 8.237, 9.347], [2.306, 8.306, 9.425], [-0.245, 5.301, 11.632], [-0.173, 11.868, 11.744], [0.161, 2.093, 11.863], [-0.307, 8.651, 12.31], [2.429, 8.427, 13.734], [-2.723, 8.61, 14.211], [-2.48, 5.264, 14.041], [1.909, 5.298, 14.02], [-0.539, 10.045, 15.339], [-0.563, 7.32, 15.335], [-0.105, 3.526, 15.398], [-2.682, 8.745, 17.262], [1.783, 8.747, 16.915], [-0.467, 11.939, 17.806], [-0.445, 5.37, 17.748], [1.87, 4.186, 19.603], [-2.781, 4.121, 19.553], [1.846, 6.719, 19.449], [-2.797, 6.65, 19.536], [-0.459, 8.691, 20.33], [-0.474, 2.116, 20.322], [-0.456, 5.442, 21.551], [-0.474, 12.008, 21.564], [-2.777, 7.437, 22.368], [1.848, 7.452, 22.38], [1.85, 3.442, 22.354], [1.855, 10.004, 22.325], [-0.465, 2.151, 24.091], [-0.466, 8.715, 24.084], [1.858, 5.432, 24.934], [-2.786, 5.447, 24.932]]}}], "notes_on_the_results": {"notes": ["in cells 1 and 2 the two interfaces together are rich in the semiconductor's anions, as the search could choose among a face's endings and add atoms; a real contact with fewer to draw on could have another barrier", "at electron barriers under 0.12 eV the Fermi level is inside r²SCAN's own conduction band, whose electrons may hold the barrier up", "in all of its cells the two crystals have mixed, so the interface isn't abrupt: the barrier there is that of the mixed layer found, and not of the contact's own crystal and face, and the interface energy includes the heat of that reaction, as far as this thin cell and short search let it go", "the search could add or remove atoms at the chemical potentials given, as if from a reservoir, and the interface energy includes what that gained; had the two crystals been their only source, with pure elements left over, the same cells would give −0.01 J/m², or less if those elements reacted in turn", "the calculated gap is 0.2 to 0.4 eV narrower than the measured one"]}, "run_times": ["structure search with the learned potential PET-MAD, 3 runs (77 to 117 atoms): 453 to 495 s each on 16 vCPUs (Intel Xeon).", "r²SCAN relaxation in our DFT code, 2 runs (77 to 117 atoms): 79 to 291 s each on 16 vCPUs (AMD EPYC).", "r²SCAN single point in our DFT code (117 atoms): 2,228 s on 16 vCPUs (Intel Xeon).", "r²SCAN single point in our DFT code (77 atoms): 260 s on 16 vCPUs (AMD EPYC)."]}